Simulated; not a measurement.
{"formula": "Mg2Pt6B", "space_group": "P4/mmm", "property": "electric field gradients and quadrupole couplings", "method": {"name": "r²SCAN", "program": "dft", "known_error": "These runs use's own PAW data, which differ from the ground state's."}, "notes": ["The gradients are for atoms at rest. Vzz is the tensor's principal value of largest size. A coupling is the size of eQVzz/h, for the isotope's tabulated quadrupole moment Q (Stone, IAEA, INDC(NDS)-0833, 2021). A site's number counts its element's sites in the structure's order.", "Spin–orbit coupling is left out, which can move the gradients at and beside Pt. In our tests it moved some heavy elements' by next to nothing, and Bi's in Bi₂Se₃ by over half."], "caution": "Some of these results are doubtful; see the notes after them.", "values": {"sites": {"Mg": {"Vzz_1e21_V_per_m2": -0.05, "asymmetry": 0.0, "isotope": "25Mg", "quadrupole_coupling_size_MHz": 0.236, "highest_NQR_line_MHz": 0.071}, "Pt1": {"Vzz_1e21_V_per_m2": 7.65, "asymmetry": 0.88, "Vzz_axis": "at right angles to c"}, "Pt2": {"Vzz_1e21_V_per_m2": -14.1, "asymmetry": 0.11, "Vzz_axis": "at right angles to c (towards a neighbouring B)"}, "Pt3": {"Vzz_1e21_V_per_m2": 1.29, "asymmetry": 0.0, "Vzz_axis": "along c (towards a neighbouring B)"}, "B": {"Vzz_1e21_V_per_m2": -0.16, "asymmetry": 0.0, "isotope": "11B", "quadrupole_coupling_size_MHz": 0.156, "highest_NQR_line_MHz": 0.078}}}, "structure": {"cell": {"a": 4.142, "c": 7.767}, "sites": [["Mg", "2g", 0, 0, 0.2608], ["Pt", "2e", 0, 0.5, 0.5], ["Pt", "2f", 0, 0.5, 0], ["Pt", "2h", 0.5, 0.5, 0.2653], ["B", "1c", 0.5, 0.5, 0]], "relaxed_in": "r²SCAN", "starting_structure": "a calculated one, made by putting other elements into a structure from the Materials Project or the Crystallography Open Database and relaxing it with the learned potential PET-OMat"}, "ground_state": {"method": "r²SCAN", "program": "dft", "energy_above_hull_meV_per_atom": 89, "magnetic_order": "none"}, "notes_on_the_results": {"notes": ["At Pt3, a coarser mesh of k-points changes the gradient by 12%.", "By Löwdin's projections in the DFT code, Pt1's d orbitals hold 9.17 electrons, and dxy + dx²−y² − (dxz + dyz)/2 − dz² is −0.11, with z along the axis of Vzz; Pt2's d orbitals hold 9.08 electrons, and dxy + dx²−y² − (dxz + dyz)/2 − dz² is +0.39, with z along the axis of Vzz; Pt3's d orbitals hold 9.04 electrons, and dxy + dx²−y² − (dxz + dyz)/2 − dz² is +0.30, with z along the axis of Vzz. These counts move charge from anions to cations, so they compare only between sites with like neighbours, and to about 0.03 electron. A positive imbalance makes Vzz more positive, but uneven p orbitals, which aren't counted, often outweigh it.", "The gradient at Pt1, Pt2 and Pt3 is what is left of large parts that cancel.", "At Mg and B, a coarser mesh of k-points may change the gradient by up to a quarter, or by 0.04 × 10²¹ V/m² where it is small.", "We haven't compared a gradient at Pt1, Pt2 and Pt3 with measurement, so the known error doesn't cover it.", "Where the asymmetry is near 1, Vzz's sign and axis say little.", "The remaining notes are on the crystal's structure and ground state.", "The crystal lies 89 meV per atom above another structure of this formula, one from Alexandria in space group Fm-3m."]}, "run_times": {"this_property": ["r²SCAN single point with electric field gradients (9 atoms, 3,072 k-points): 65 s on 4 vCPUs (Intel Xeon).", "r²SCAN single point with electric field gradients on a coarser k-mesh as a check (9 atoms, 1,352 k-points): 55 s on 4 vCPUs (Intel Xeon).", "r²SCAN single point (9 atoms, 648 k-points): 23 s on 4 vCPUs (AMD EPYC).", "Together these used 9.5 vCPU-minutes."]}}